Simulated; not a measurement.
{"formula": "Sc2ZrSe4", "space_group": "C2/m", "property": "electric field gradients and quadrupole couplings", "method": {"name": "r²SCAN", "program": "dft", "known_error": "In our tests on 74 crystals, 83 quadrupole couplings of various elements lay typically 10% from the measured ones, and within 25% four times in five, though small ones can be far off."}, "notes": ["The gradients are for atoms at rest. Vzz is the tensor's principal value of largest size. A coupling is the size of eQVzz/h, for the isotope's tabulated quadrupole moment Q (Stone, IAEA, INDC(NDS)-0833, 2021). A site's number counts its element's sites in the structure's order."], "caution": "Some of these results are doubtful; see the notes after them.", "structure": {"cell": {"a": 14.167, "b": 3.863, "c": 6.786, "beta": 118.3}, "sites": [["Sc", "4i", 0.254, 0, 0.2364], ["Zr", "2a", 0, 0, 0], ["Se", "4i", 0.122, 0, 0.7913], ["Se", "4i", 0.371, 0, 0.7061]], "relaxed_in": "r²SCAN", "starting_structure": "a calculated one from the Alexandria database"}, "values": {"sites": {"Sc": {"Vzz_1e21_V_per_m2": -1.92, "asymmetry": 0.02, "Vzz_axis": "at 53° to its shortest bond (to Se)", "isotope": "45Sc", "quadrupole_coupling_size_MHz": 10.2, "highest_NQR_line_MHz": 2.19}, "Zr": {"Vzz_1e21_V_per_m2": -9.34, "asymmetry": 0.41, "isotope": "91Zr", "quadrupole_coupling_size_MHz": 39.7, "highest_NQR_line_MHz": 11.6}, "Se1": {"Vzz_1e21_V_per_m2": -2.77, "asymmetry": 0.75}, "Se2": {"Vzz_1e21_V_per_m2": -4.42, "asymmetry": 0.23}}}, "ground_state": {"method": "r²SCAN", "program": "dft", "energy_above_hull_meV_per_atom": 60, "magnetic_order": "none"}, "notes_on_the_results": {"notes": ["At Zr, Se1 and Se2, a coarser mesh of k-points may change the gradient by up to a quarter, or by 0.04 × 10²¹ V/m² where it is small."]}, "run_times": {"this_property": ["r²SCAN single point with electric field gradients, 2 runs (7 atoms): 14 s (1,296 k-points) and 27 s (2,592 k-points) on 16 vCPUs (AMD EPYC)."]}}